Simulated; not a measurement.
{"formula": "HfMn2", "space_group": "P6_3/mmc", "property": "relaxed structure and ground state", "method": {"name": "vdW-DF3-opt2", "program": "VASP 6.6.1", "in_general": "The crystal is relaxed with density functional theory in VASP, a plane-wave PAW code, using vdW-DF3-opt2, a nonlocal van der Waals functional, with spin. DFT starts from a learned potential's guess (PET-MAD or PET-OMat) where that lies near the starting structure, and from the starting structure too where the guess goes far. A few collinear magnetic orders are tried wherever a moment survives, and the relaxation keeps the starting symmetry unless such an order lowers it. All this is at 0 K, for perfectly ordered crystals, without zero-point energy, spin–orbit coupling or a Hubbard U. VASP gives the energies, forces and stresses, and our own optimiser moves the atoms and the cell, with the stress corrected for the finite cutoff.", "caveats": ["This functional's exchange is a GGA's, which makes a magnetic insulator's gap far too narrow, or closes it. In our test rev-vdW-DF2 gave NiCl₂ 1.0 eV, where HSE06 gave 4.2."]}, "notes": ["This functional's exchange is a GGA's, which makes a magnetic insulator's gap far too narrow, or closes it. In our test rev-vdW-DF2 gave NiCl₂ 1.0 eV, where HSE06 gave 4.2."], "values": {"volume_Å3_per_atom": 13.72, "density_g_per_cm3": 11.63, "formation_energy_eV_per_atom": -0.3, "band_gap_eV": 0.0, "magnetic_order": "ferromagnetic", "net_spin_moment_μB_per_formula_unit": 0.99, "largest_atomic_spin_moment_μB": 0.89}, "structure": {"cell": {"a": 4.853, "c": 8.072}, "sites": [["Hf", "4f", "1/3", "2/3", 0.0634], ["Mn", "2a", 0, 0, 0], ["Mn", "6h", 0.8292, 0.6584, 0.25]], "relaxed_in": "vdW-DF3-opt2", "starting_structure": "a measured one from the Crystallography Open Database", "before_relaxation": {"space_group": "P6_3/mmc", "cell": {"a": 4.995, "c": 8.213}, "sites": [["Hf", "4f", "1/3", "2/3", 0.063], ["Mn", "2a", 0, 0, 0], ["Mn", "6h", 0.833, 0.666, 0.25]]}}, "measured": ["Measured at an unlisted temperature: a = 4.995 Å and c = 8.213 Å (Wernick and Haszko, Journal of Physics and Chemistry of Solids 18, 207, 1961; COD 1523075). The relaxed volume is 7.2% smaller. In the measured cell, the relaxed fractional coordinates put every atom within 0.04 Å of its measured place."], "notes_on_the_results": {"notes": ["Relaxed HfMn₂: space group P6_3/mmc, 12 atoms in the primitive cell, 13.72 Å³ per atom, 11.63 g/cm³", "Neighbours: Hf has 12 Mn (3 at 2.85, 6 at 2.86 and 3 at 2.88 Å) and 4 Hf (3 at 2.98 and 1 at 3.01 Å). Mn1 has 6 Mn at 2.48 Å and 6 Hf at 2.85 Å [icosahedron]. Mn2 has 6 Mn (2 at 2.37, 2 at 2.48 and 2 at 2.49 Å) and 6 Hf (4 at 2.86 and 2 at 2.88 Å) [icosahedron].", "Formation energy: −0.300 eV per atom, from hcp Hf (space group P6_3/mmc) and antiferromagnetic fcc Mn (space group Fm-3m, not its usual form).", "Magnetism: ferromagnetic, with a net moment of 0.99 μB per formula unit (μ₀M = 0.281 T). The moments within atomic spheres, whose radii are about 0.4 of each atom's shortest bond and so grow with it, are Hf −0.07, Mn1 0.89, Mn2 0.43 μB. DFT often gives a metal weak moments that the real one lacks, so these may not be real.", "This is the lowest state found from 30 collinear starts. On the structure relaxed from parallel spins, rougher runs with fewer k-points give the states these energies in meV per magnetic atom, by the share of Mn1–Mn1 pairs that are opposed: parallel (0.3 to 0.7 μB on Mn), −6.9; parallel (0.2 to 0.4 μB on only 5/8 of the Mn), −2.4; parallel (0.5 μB on only 1/4 of the Mn), −2.1; all at 4.02 Å (0.4 μB on only 1/4 of the Mn), −0.1; no moments, 0. With each relaxed and with the full k-points, the best other state lies 6.4 meV per magnetic atom higher. The atoms that count as magnetic here are 1/4 of the Mn.", "Band gap (vdW-DF3-opt2): none, so it is a metal. The density of states at the Fermi level, averaged over about 0.1 eV, is 1.30 per eV per atom. Its spin polarisation is 26%, in favour of the majority spin."]}, "run_times": {"this_calculation": ["VASP, vdW-DF3-opt2 single point, 35 runs (12 atoms): from 87 s (196 k-points, light settings) to 40 min (196 k-points, spin-polarised, light settings) on 16 vCPUs, summing to 6.0 h.", "VASP, vdW-DF3-opt2 single point, 4 runs (24 atoms, 96 k-points, spin-polarised, light settings): 22 to 63 min each on 32 vCPUs, summing to 2.4 h.", "The learned potential PET-OMat, finite-difference Hessian to precondition DFT's relaxation, 13 runs: from 7 s (12 atoms) to 12 s (24 atoms) on 4 vCPUs (AMD EPYC), summing to 2.1 min.", "VASP, vdW-DF3-opt2 relaxation, 11 runs (12 atoms): from 4.5 min (320 k-points, 3 steps) to 59 min (144 k-points, spin-polarised, 3 steps) on 16 vCPUs, summing to 6.1 h.", "VASP, vdW-DF3-opt2 relaxation, 2 runs (24 atoms, 54 k-points, spin-polarised, 9 steps): 75 min to 4.7 h each on 32 vCPUs.", "VASP, vdW-DF3-opt2 relaxation, with its SCF unconverged (24 atoms, 54 k-points, spin-polarised): 2.9 h on 32 vCPUs (AMD EPYC).", "VASP, check of an input that wasn't run, unfinished: 2 s on 32 vCPUs (AMD EPYC).", "VASP, vdW-DF3-opt2 single point with band energies (12 atoms, 320 k-points, bands at 88 k-points, spin-polarised): 13 min on 16 vCPUs (AMD EPYC).", "Together these used 558 vCPU-hours."]}}